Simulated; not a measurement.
{"step": "Ir(CH2CHCH2)(CO)3* → Ir(CH2CCH2)(CO)3* + H*", "covered_by": "CO*, 9 in the cell, or 5.6 a nm²", "face": "Ir(111)", "about": "Part of a network of reactions for the thermal atomic layer deposition of Ir on itself. The slab was cut from the crystal at rev-vdW-DF2's lattice (a = 3.859 Å), and is 11.1 Å thick, with its lowest 67% of atoms held. In rev-vdW-DF2's tests of this slab with Cl, CO and an adatom, a finer k-mesh than the energies' moved an energy of adsorption by up to 0.02 eV (1.0%), a wider cell (where the site was the same) by 0.05 eV (2.3%), and more held layers by 0.06 eV (2.9%), where the percentages are of those energies' mean size.", "method": "Plane-wave PAW DFT in our DFT code. rev-vdW-DF2 made the structures and vibrations, from starts that learned potentials proposed, and r²SCAN+rVV10, optB88-vdW and RPBE are single points on those structures. optB88-vdW is close kin to rev-vdW-DF2, so their agreement shows little. RPBE has no dispersion, so it binds large fragments too weakly, to the slab and to each other. A star marks what is adsorbed. Energies are electronic, with no zero-point energy unless they say so. PET-MAD ran with D3 dispersion. The slab is Ir150, with its lowest 100 atoms held, in a cell of 1.61 nm² by 30 Å, with a dipole correction. Its k-mesh is 2×2 shifted for structures and 3×3 shifted for energies, which are extrapolated from a Gaussian smearing of 0.2 eV. Each energy had a search for lower electronic states. rev-vdW-DF2's also tested for a magnet, and the other methods have spin only where it found one. In a bond or a structure the slab's atoms are marked (s) and the layer's (l), and z is from the slab's highest atom under the layer alone. Atoms count as bonded within 1.22 times the sum of their covalent radii plus 0.1 Å, and hollows of different stacking aren't told apart. Wavenumbers are with the slab held still, so by the reduced mass the stretch of a bond to one of its atoms is too low, by up to about half where that atom is much the lighter. The layer is held still too, so the stretch of a heavy atom's bond to one of its light atoms can be several times too low. The layer's copies are spectators, and whatever the equation names is added to them. Every structure has that same count, which stay whole on the slab but are arranged anew, and its energy is taken against the layer alone, as its own search arranged it, which needn't be the lowest way. What is added can squeeze the spectators into the rest of a small cell, which can cost more than on a wide face at this coverage. Only a metal atom that is added, bare or in a complex, may bond to spectators, and not if one of its ligands is their like. Any other bond to one counts as another species, and so as another step. Whether such a layer would form, or last at a process's temperature, isn't tested here. Each reactant and product is at its lowest found, in a cell of its own with the whole layer. But Ir(CH2CHCH2)(CO)3* was sought by landing the free molecule, so a lower form may lie behind a barrier. A path may pass through such a form, and the values still count from the given one.", "the_layer_alone_in_rev-vdW-DF2": {"copies_by_their_bonds": {"C to 1 Ir": 9}}, "search": "The learned potential PET-MAD began 18 scans and 40 guesses with the bonds half made, tried tops in 80 further arrangements of the spectators, and refined the lowest. A further search put DFT's top on the clean face among the spectators. Another search began from a low pose of Ir(CH2CHCH2)(CO)3* that DFT had relaxed, and DFT also tried pulling that apart. DFT tried only the lowest few paths, and a lower one may exist. Moves between sites, of the spectators too, are taken to be faster than the step.", "known_errors": ["Against 15 barriers of small molecules on Ru, Rh, Ir and NiAl, derived from measurements (three are those of functionals that match molecular beams, one of them RPBE), the mean absolute error was 0.41 eV (46% of the mean size) in rev-vdW-DF2, 0.50 (55%) in r²SCAN+rVV10, 0.35 (39%) in optB88-vdW and 0.16 (18%) in RPBE. On average rev-vdW-DF2 put the 7 from the gas 0.56 eV (77%) too low, the 5 splittings on the surface 0.29 eV (31%) too low and the 3 recombinations 0.28 eV (22%) too high. In rev-vdW-DF2, 29 differences between them of over 0.2 eV (0.87 on average) were 58% off, and 86% had the right sign. So rev-vdW-DF2 missed our pass mark (0.2 eV and 25%, with differences under 50% off and 85% right in sign). RPBE met it. Trends between faces are barely tested. No measured case had a halogen, a precursor or a large ligand, or was on Mo or a silicide.", "In all 26 whole reactions that were checked against tabulated enthalpies (of metal halides, carbonyls and RuO₄), all four methods put the way from the gaseous precursor to the film too far uphill, by a mean 1.6 to 1.9 eV a molecule (47% to 57% of the mean size). Their spread doesn't show this error, and how it's shared among the steps is unknown.", "That check is of clean faces. Among spectators only two values were checked, water's binding among O on Ru and CO's barrier to burning among O on Rh (with 0.44 of a layer, against the measured 0.5), and the mean absolute error was 0.18 eV (20% of the mean size) in rev-vdW-DF2, 0.33 (37%) in r²SCAN+rVV10, 0.18 (21%) in optB88-vdW and 0.27 (30%) in RPBE. These are too few for a pass.", "A lower arrangement may exist. A fragment that is no step's reactant has seldom had such a start.", "Of 161 random states and tops on covered faces, a search twice as long from another seed found one lower by over 0.1 eV for 29 (18%), by 1.12 eV at most, and only a higher one for 25. It found one for 1 of the 2 that had none.", "In 14 random cases with no spin in the narrower cells, VASP's r²SCAN+rVV10 gave the saddles' heights over their two ends within 0.008 eV of this program's on average (1.0% of their mean size), and 0.04 eV at worst."], "outcome": "The top is a saddle that was converged on DFT's forces, with a negative curvature along its mode. DFT relaxations from its two sides gave the structures before and after it. Those could stop at 0.05 eV/Å, so either may be a shelf and no true minimum.", "top_above_the_reactants_eV": {"covered": {"rev-vdW-DF2": 0.75, "r²SCAN+rVV10": 0.7, "optB88-vdW": 0.84, "RPBE": 0.98, "range": "0.28 eV, 34% of their mean size (0.14 eV without RPBE)"}, "clean": {"rev-vdW-DF2": 0.44, "r²SCAN+rVV10": 0.4, "optB88-vdW": 0.51, "RPBE": 0.52}}, "top_above_the_free_molecule_eV": {"covered": {"rev-vdW-DF2": -2.5, "r²SCAN+rVV10": -3.23, "optB88-vdW": -2.33, "RPBE": 0.5, "range": "3.73 eV, 174% of their mean size (0.90 eV without RPBE)", "signs": "differ, but only by RPBE's"}, "clean": {"rev-vdW-DF2": -3.47, "r²SCAN+rVV10": -4.17, "optB88-vdW": -3.27, "RPBE": -1.27}}, "rise_of_the_top_from_the_clean_face_eV": {"rev-vdW-DF2": 0.97, "r²SCAN+rVV10": 0.94, "optB88-vdW": 0.94, "RPBE": 1.77, "range": "0.83 eV, 72% of their mean size (0.03 eV without RPBE)", "signs": "agree"}, "entrance": "PET-MAD pressed the molecule through the layer onto the slab and lifted it off in several ways, and DFT relaxed only the highest point of the lowest one or two, with the height of its centre held and springs that keep its bonds from stretching far, which can raise it. A point whose layer then moved by over 0.8 Å is passed over, so the easiest way in may be lower. It lay 2.0 Å from the slab, and at -0.68 eV against the free molecule in rev-vdW-DF2. So no clear barrier over the gas was seen, but the potential may hide one further in. The layer moved by up to 0.5 Å in that relaxation, so a point further in may lie higher.", "rates": {"about": "By transition-state theory, at kT/h over the highest in free energy of the top and the two sides, with no tunnelling, diffusion or count of equivalent paths. Where two fragments meet, a constant is per site, and is to be multiplied by both coverages. The adsorbate's atoms vibrate harmonically on a rigid slab, with imaginary modes and those under 50 cm⁻¹ raised to that, which understates the entropy of what is loosely bound. They leave out the layer's own vibrations and the entropy of its arrangements. The products apart have no energy here, so no rise to them is counted.", "°C": [200, 300, 400], "forward": {"rev-vdW-DF2_zero_point_change_to_the_top_eV": -0.17, "rev-vdW-DF2_prefactor_over_the_top_at_300_°C_per_s": "1.3e+13", "log10_rate_constant_per_s": {"rev-vdW-DF2": [6.8, 7.9, 8.8], "r²SCAN+rVV10": [7.3, 8.4, 9.2], "optB88-vdW": [5.9, 7.2, 8.1], "RPBE": [4.3, 5.9, 7.0], "range": [3.0, 2.5, 2.2], "range_without_RPBE": [1.4, 1.2, 1.1]}}, "from_the_gas": {"about": "Of an ideal gas that is trapped at every collision, and then either leaves or takes this step, on 15 sites a nm². It assumes a free way to where the path begins, which may be a ready hole in the layer, so the real chance may be orders of magnitude lower.", "collisions_per_site_and_s_at_10_Pa": [4500.0, 4100.0, 3800.0], "log10_chance_per_collision_if_the_way_in_is_free": {"rev-vdW-DF2": [0.0, 0.0, 0.0], "r²SCAN+rVV10": [0.0, 0.0, 0.0], "optB88-vdW": [0.0, 0.0, 0.0], "RPBE": [-11.5, -10.7, -10.0], "range": [11.5, 10.7, 10.0], "range_without_RPBE": [0.0, 0.0, 0.0]}}}, "in_rev-vdW-DF2": {"apart": {"Ir(CH2CHCH2)(CO)3*": "Ir to 3 Ir; C to 1 Ir (×2); C to 3 Ir", "H*": "H to 1 Ir"}, "along_the_path": {"before": {"eV_against_the_top_on_the_structures_mesh": -0.08, "parting_C5–H6_Å": 1.21, "bonded": "Ir to 3 Ir; C to 2 Ir; H to 1 Ir; C to 1 Ir (×3)"}, "top": {"eV_against_the_top_on_the_structures_mesh": 0.0, "parting_C5–H6_Å": 1.5, "bonded": "Ir to 3 Ir; C to 2 Ir; H to 1 Ir; C to 1 Ir (×3)"}, "after": {"eV_against_the_top_on_the_structures_mesh": -0.36, "parting_C5–H6_Å": 2.59, "bonded": "Ir to 3 Ir; C to 2 Ir; H to 2 Ir; C to 1 Ir (×3)"}}, "at_the_top": {"bonds_to_the_slab_Å": {"Ir1–Ir(s)": [2.68, 2.71, 2.87], "C5–Ir(s)": [2.15, 2.25], "H6–Ir(s)": [1.65], "C7–Ir(s)": [2.12], "C10–Ir(s)": [1.99], "C14–Ir(s)": [2.02]}, "own_bonds_Å": {"Ir1–C2": 2.17, "C2–C5": 1.48, "C5–C7": 1.49, "Ir1–C10": 2.12, "C10–O11": 1.18, "Ir1–C12": 1.88, "C12–O13": 1.15, "Ir1–C14": 2.03, "C14–O15": 1.18}, "bader_charge_e": -0.32, "bader_charges_e": {"Ir1": 0.48, "C2": -0.1, "C5": -0.17, "C7": -0.1, "C10": 0.81, "O11": -1.08, "C12": 1.0, "O13": -1.07, "C14": 0.84, "O15": -1.08}, "work_function_eV": {"the_layer_alone": 6.1, "with_it": 5.95}, "wavenumbers_cm-1": "527i 40 58 65 70 71 94 128 199 206 213 242 282 339 369 392 418 423 449 453 469 486 530 549 552 586 599 709 773 904 1015 1031 1065 1092 1186 1379 1395 1781 1789 1970 2032 2928 2951 3001 3026", "to_the_nearest_spectators_Å": ["H6–C(l) 2.55", "H8–C(l) 2.58", "H4–O(l) 2.97"], "structure_Å": "Ir1 0.00 0.00 2.13; C2 -1.15 -1.76 2.65; H3 -0.95 -2.13 3.66; H4 -2.22 -1.52 2.51; C5 -0.56 -2.59 1.57; H6 -1.66 -3.61 1.50; C7 0.67 -3.39 1.83; H8 1.42 -2.80 2.37; H9 0.48 -4.35 2.35; C10 1.50 1.48 1.89; O11 2.13 2.17 2.62; C12 0.27 0.21 3.98; O13 0.45 0.32 5.11; C14 -1.64 1.18 1.94; O15 -2.33 1.70 2.75; Ir(s) -0.15 -1.39 -0.16; Ir(s) -1.55 1.02 -0.07; Ir(s) 1.26 1.05 -0.03; Ir(s) -1.52 -3.69 -0.14; Ir(s) 1.21 -3.74 -0.19; C(l) -2.65 -5.94 1.80; C(l) 3.76 -3.74 1.81; O(l) -5.10 -0.96 2.94"}}, "doubts": ["Some of these results are doubtful; see the notes after them."], "notes_on_the_results": {"doubts": ["Ir(CH2CHCH2)(CO)3* has a ligand that touches its Ir only by another atom than the usual C, which is 2.78 Å away.", "Ir(CH2CHCH2)(CO)3* is 0.66 eV higher in rev-vdW-DF2 in the lowest pose found with no bond past the usual limit.", "In rev-vdW-DF2 1 of 5 starts of Ir(CH2CHCH2)(CO)3* didn't stay as they were. The lowest of those became Ir(CH2CHCH2)(CO)2* + CO*, 0.37 eV above the given state, which may be short-lived.", "Ir(CH2CHCH2)(CO)3* on the clean face has a ligand that touches its Ir only by another atom than the usual C, which is 2.81 Å away.", "Ir(CH2CHCH2)(CO)3* on the clean face is 0.35 eV higher in rev-vdW-DF2 in the lowest pose found with no bond past the usual limit.", "In rev-vdW-DF2 2 of 6 starts of Ir(CH2CHCH2)(CO)3* on the clean face didn't stay as they were. The lowest of those became Ir(CH2CHCH2)(CO)2* + CO*, 0.31 eV below the given state, which may be short-lived.", "On PET-MAD 58 of 112 starts of Ir(CH2CHCH2)(CO)3* on the clean face broke up, so it may split as it lands. Its state is only the lowest that stayed whole."]}, "run_times": ["a search for a fragment's layers with the learned potential PET-MAD (212 atoms): 5,103 s on 16 vCPUs (AMD EPYC).", "anneals by molecular dynamics, and relaxations with a learned potential, and not DFT (168 atoms): 141 s on one shared H100.", "relaxations with a learned potential, and not DFT (168 atoms): 1 s on one shared H100.", "rev-vdW-DF2 relaxation of a slab in our DFT code, 4 runs (168 atoms): 200 to 463 s each on 16 vCPUs (AMD EPYC, Intel Xeon).", "a run of our DFT code that needed more memory, 3 runs (168 to 183 atoms): 356 to 694 s each on 16 vCPUs (AMD EPYC, Intel Xeon).", "rev-vdW-DF2 single point on a slab in our DFT code, with a search for lower electronic states, 3 runs (168 to 183 atoms): 722 to 1,028 s each on 32 vCPUs (AMD EPYC, Intel Xeon).", "a search for a fragment's poses with the learned potential PET-MAD (165 atoms): 4,742 s on 16 vCPUs (AMD EPYC).", "a search for a step's saddles with the learned potential PET-MAD, 4 runs (165 to 183 atoms): 573 to 4,137 s each on 16 vCPUs (AMD EPYC, Intel Xeon).", "a search for a fragment's poses among spectators with the learned potential PET-MAD (183 atoms): 4,087 s on 16 vCPUs (Intel Xeon).", "rev-vdW-DF2 search for a saddle and its ends in our DFT code, with the learned potential PET-MAD choosing the steps, 4 runs (183 atoms): 2,148 to 23,895 s each on 16 vCPUs (Intel Xeon).", "r²SCAN+rVV10 single point on a slab in our DFT code, with a search for lower electronic states, 2 runs (168 to 183 atoms): 980 to 1,050 s each on 16 vCPUs (Intel Xeon).", "optB88-vdW single point on a slab in our DFT code, with a search for lower electronic states, 2 runs (168 to 183 atoms): 270 to 432 s each on 16 vCPUs (AMD EPYC, Intel Xeon).", "RPBE single point on a slab in our DFT code, with a search for lower electronic states, 2 runs (168 to 183 atoms): 180 to 236 s each on 16 vCPUs (AMD EPYC).", "rev-vdW-DF2 single point on a slab in our DFT code, with a search for lower electronic states (168 atoms): 275 s on 16 vCPUs (Intel Xeon).", "rev-vdW-DF2 force constants of an adsorbate by finite differences in our DFT code, 3 runs (183 atoms): 1,837 to 3,498 s each on 16 vCPUs (AMD EPYC, Intel Xeon)."]}